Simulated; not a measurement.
{"formula": "Sc5MgZn4", "space_group": "P4/mmm", "property": "orbital make-up of the electronic states", "method": {"name": "r²SCAN, with Löwdin's projections of the states", "program": "our DFT code", "known_error": "In our tests on 61 crystals, our DFT code and VASP agreed within 0.05 eV on a centre and 1 point on a share nine times in ten, but another choice of orbitals often changes a share by 10 to 60% of itself, and typically moves a centre by 0.1 eV, or by 0.3 for an early metal's d and 0.7 for a metal's p."}, "notes": ["Our DFT code projects the states on free atoms' orbitals, made orthogonal by Löwdin's method, and our own script averages over energy, so counts and shares are approximate.", "A shell's centre is the mean energy of the middle 80% of its filled states, over all its element's atoms, and its marks are the means around their 10% and 90% points. Its count includes its share of the bonds, so a formally empty shell has one too.", "In our tests against measurement (in arXiv:1505.05245 and arXiv:2007.11150), r²SCAN put the d states of Zn and Cd 1.6 to 3.2 eV too high.", "Energies are from the Fermi level, and states are counted down to −17 eV. A shell may have gaps between its marks, so its centre is a mean and needn't be a level. Weight in a distant band can pull a mark far out, and the centre too.", "Densities of states are of both spins, and are converged to about 5%, except beside narrow peaks and in dips. Those at the Fermi level are averaged over about 0.1 eV, so beside a steep edge they take in its tail.", "The rest of the states lies in shells that aren't named, such as most elements' outer s, or in no orbital, as between the atoms. Most metals' empty p shells aren't projected on, so their neighbours' counts and shares take in part of that weight.", "The d shell of Sc is wide enough to take in part of the neighbours' states, so its weight in the filled states and at the Fermi level can be too high."], "values": {"filled_shells": {"Sc 3d": {"electrons_per_atom": 2.1, "centre_eV": -1.46, "lower_mark_eV": -4.3, "upper_mark_eV": -0.2}, "Zn 3d": {"electrons_per_atom": 9.9, "centre_eV": -7.25, "lower_mark_eV": -7.4, "upper_mark_eV": -7.1}}, "states_at_the_fermi_level_per_eV_per_atom": 0.85, "mean_states_per_eV_per_atom_in_ranges_from_the_fermi_level": {"−1.5 to 0 eV": 0.68, "−0.3 to 0 eV": 0.72, "0 to 0.3 eV": 0.9, "0 to 1.5 eV": 0.91}, "shares_at_the_fermi_level_percent": {"Sc 3d": 78, "Zn 3d": 1, "the rest": 21}, "states_at_the_fermi_level_per_eV_per_atom_of_its_element": {"Sc 3d": 1.33, "Zn 3d": 0.023}}, "structure": {"cell": {"a": 3.339, "c": 17.448}, "sites": [["Sc", "1a", 0, 0, 0], ["Sc", "2g", 0, 0, 0.1904], ["Sc", "2g", 0, 0, 0.3789], ["Mg", "1d", 0.5, 0.5, 0.5], ["Zn", "2h", 0.5, 0.5, 0.0956], ["Zn", "2h", 0.5, 0.5, 0.2862]], "relaxed_in": "r²SCAN", "starting_structure": "a calculated one from the Alexandria database"}, "ground_state": {"method": "r²SCAN", "program": "our DFT code", "energy_above_hull_meV_per_atom": 4, "magnetic_order": "none"}, "notes_on_the_results": {"notes": ["Within 1.5 eV of the Fermi level the density of states, per eV and atom and averaged over about 0.1 eV, is highest (1.29) at +1.35 eV. Within 1.5 eV of the Fermi level it is lowest (0.47) at +0.70 eV."]}, "run_times": {"this_property": ["Our DFT code, r²SCAN single point with density of states (10 atoms, 363 k-points, 1,600-point k-mesh for the density of states): 17 s on 16 vCPUs (AMD EPYC)."]}}